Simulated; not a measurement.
{"formula": "CsMgI3", "space_group": "P6_3/mmc", "property": "lattice thermal conductivity", "of": {"temperature_K": 600}, "method": {"name": "the phonons' Boltzmann equation with three-phonon, four-phonon and isotope scattering, and wave-like tunnelling between branches, on forces from r²SCAN+rVV10", "program": "The DFT code, phono3py 4.13 and FourPhonon 1.3, with our own scripts for the force constants", "known_error": "In our tests near 300 K, some in PBEsol, crystals that were too anharmonic for this method or had imaginary modes came out at 0.3 to 4 times the measured value."}, "notes": ["The crystal is taken as perfectly ordered, and any mixing of its elements on one kind of site, as in a solid solution, would usually lower the conductivity, and greatly if their masses differ widely.", "Wavevectors q are in the reciprocal axes of the conventional cell.", "The values leave out spin–orbit coupling.", "The remaining notes are on the crystal's structure and ground state.", "The gap of a halide in r²SCAN+rVV10 is typically 25 to 35% too narrow, by our tests."], "caution": "Some of these results are doubtful; see the notes after them.", "values": {"conductivity_W_per_m_K": null}, "structure": {"cell": {"a": 8.164, "c": 6.942}, "sites": [["Cs", "2c", "1/3", "2/3", 0.25], ["Mg", "2a", 0, 0, 0], ["I", "6h", 0.8347, 0.6694, 0.25]], "relaxed_in": "r²SCAN+rVV10", "starting_structure": "a calculated one from the Materials Project"}, "ground_state": {"method": "r²SCAN+rVV10", "program": "dft", "energy_above_hull_meV_per_atom": 0, "magnetic_order": "none"}, "notes_on_the_results": {"notes": ["The conductivity isn't settled, since in displacements as large as thermal motion's at 600 K the cubic forces are 35.5% of the harmonic ones, and we trust force constants of the lattice at rest only up to 30%. The fitted force constants give no imaginary phonon.", "Its phonons' widths are on average 29.4% of their frequencies, counting none as over 100%, where we trust this perturbation theory only up to 8%. Without four-phonon scattering, whose calculated rates are unsure once they are so high, the mean width would be 18.9%. The solution itself came to 0.24 W/(m K), as a mean over directions. That and the figures below may be far off, and count as no values. In our tests, crystals that were too anharmonic mostly came out at 0.4 to 0.9 times their measured conductivities, but CuI at 4 times. The force constants were fitted to the forces in 68 randomly displaced supercells, with Born charges found by perturbation theory with r²SCAN.", "By direction, the solution came to 0.15 W/(m K) in the plane of a and b, and 0.41 along c.", "The heat capacity is 1.03 MJ/(m³ K). In displacements as large as classical thermal motion's, the cubic forces are 36% of the harmonic ones. The strongest bonds set that figure, which says little of a loosely held atom. Over all the modes, most of which carry little heat, the phonons' widths are on average 29.4% of their frequencies, and would be 18.9% without four-phonon scattering. Four-phonon collisions make 30% of the scattering of those that carry the heat.", "Half of the heat is carried by phonons below 42 cm⁻¹, and nine tenths below 182, in a spectrum that reaches 275 and whose widest gap runs from 118 to 160. Half is carried by free paths of over 1.2 nm, in modes that hold 4.2% of the heat capacity. Half is carried by phonons that are faster than 1.7 km/s, and half by those that live longer than 0.75 ps. These medians follow whichever modes still carry the heat, so more scattering can raise them. Those figures are of the mean over directions. In the worst one, half of the heat is carried by modes that hold 0.40% of the heat capacity, and the carriers' velocities have a median component that way of 1.1 km/s, and their lifetimes a median of 1.7 ps. In the best, those are 4.0%, 1.8 km/s and 0.68 ps.", "By frequency, in steps of 25 cm⁻¹ from zero, the shares of the heat are 39, 14, 22, 11, 1, 0, 1, 6 and 4%, with 1% above 225. By branch, counted from the lowest at each wavevector, the first 6 carry 18, 15, 11, 2, 1 and 2%, and the other 24 together 51%.", "These are the 8 modes with the largest shares of the heat on this mesh of 891 wavevectors, each with its number of equivalent wavevectors, its frequency, speed and lifetime, and their joint share: branch 3 at q = (1/9, 0, 0), ×6, 13 cm⁻¹, 2.5 km/s, 5.8 ps, 3.3%; branch 2 at q = (1/9, 0, 0), ×6, 7 cm⁻¹, 1.4 km/s, 15 ps, 2.6%; branch 3 at q = (1/9, 0, 1/11), ×12, 14 cm⁻¹, 2.0 km/s, 3.8 ps, 2.4%; branch 1 at q = (1/9, 1/9, 1/11), ×12, 13 cm⁻¹, 2.5 km/s, 2.2 ps, 1.9%; branch 2 at q = (1/9, 0, 1/11), ×12, 12 cm⁻¹, 1.8 km/s, 3.0 ps, 1.8%; branch 1 at q = (2/9, 0, 1/11), ×12, 13 cm⁻¹, 2.6 km/s, 2.0 ps, 1.6%; branch 1 at q = (2/9, 1/9, 1/11), ×24, 13 cm⁻¹, 2.6 km/s, 1.0 ps, 1.6%; branch 1 at q = (1/3, 1/9, 1/11), ×24, 14 cm⁻¹, 2.8 km/s, 0.94 ps, 1.5%. The modes nearest Γ also stand for the longer waves that the mesh misses, so their shares, and those of the lowest frequencies, depend on the mesh. The four-phonon rates are sampled at random, so the lifetime and share of a mode that is scattered mostly that way can be far off.", "It would be 36% higher without four-phonon scattering, the same with one isotope of each element, and 2% lower by relaxation times, which treat every collision as resisting the flow. Tunnelling between modes gives 40% of it, or 0.10 W/(m K), which is left out of the shares of the heat above. Our own correction for the longest sound waves, which phono3py's mesh samples poorly, gives 4% of the conductivity. In grains of 100 nm, whose walls scatter every phonon, it is 0.23 W/(m K), or 96% as much. That includes 0.10 W/(m K) of tunnelling, which was calculated again with the walls' scattering added to the modes' widths. Of the heat in those grains, tunnelling aside, half is carried below 44 cm⁻¹ and nine tenths below 185, and the lowest three branches carry 43%. With tunnelling, the conductivity within such a grain is 0.15 W/(m K) along a, 0.15 along b and 0.41 along c. Tunnelling isn't calculated again for the mean values without four-phonon scattering and with one isotope of each element, but is held at 0.10 W/(m K).", "By the fitted force constants, the lowest optical mode at Γ is 21 cm⁻¹, moving the atoms mostly perpendicular to c, with 100% of its kinetic energy on I; and the lowest mode of the waves that double the cell, at M, is 6 cm⁻¹, moving the atoms mostly along c, with 92% of its kinetic energy on I. Under 40 cm⁻¹ the fit can be off by tens of cm⁻¹, and can hide a weak instability. A mode can be low because its atoms are heavy, so these shares needn't show which atom is held most loosely.", "At 600 K its phonons are strongly damped. Heat then also shifts their frequencies, which is left out, and can change the value by a third or more.", "In its harmonic spectrum, by frozen waves, a mode at Γ or on the zone's boundary is too soft, beside the calculation's noise, to be sure of its frequency or that it's real.", "The remaining notes are on the crystal's structure and ground state.", "Learned potentials relaxed some other structures of this formula and put them higher, and DFT didn't calculate them, so one may still be lower."]}, "run_times": {"this_property": ["Drawing of randomly displaced supercells: 1 s on 4 vCPUs (AMD EPYC).", "r²SCAN+rVV10 single point, 56 runs: from 7 s (50 atoms, 2 k-points) to 26 s (50 atoms, 2×2×2 k-mesh) on 16 vCPUs (AMD EPYC), summing to 13 min.", "r²SCAN+rVV10 single point, 16 runs: from 14 s (30 atoms, 2 k-points) to 29 s (40 atoms, 2 k-points) on 4 vCPUs (AMD EPYC), summing to 5.4 min.", "r²SCAN DFPT permittivity and Born charges with their ground state (10 atoms, 36 k-points, further k-points of its own for the field's response): 85 s on 4 vCPUs (AMD EPYC).", "phono3py and FourPhonon, phonon Boltzmann transport with three-phonon scattering and randomly sampled four-phonon processes, after a fit of force constants to given forces (10 atoms, 891 three-phonon q-points): 2.4 min on 16 vCPUs (AMD EPYC).", "Together these used 4.6 vCPU-hours."]}}